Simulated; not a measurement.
{"formula": "Mg3ZnSe4", "space_group": "P-43m", "property": "point defect", "of": {"defect": "Al on Mg's site"}, "method": {"name": "r²SCAN+rVV10 supercell at one k-point, searched from several starting structures in PBEsol, corrected for its size, and set against HSE06's band edges", "program": "VASP 6.6.1, with our DFT code for the band edges and the permittivity, and pydefect 0.10.1 for the correction", "known_error": "Twenty donors' levels were 0.15 eV from measured ones on average, but the seven deeper than 0.1 eV were 0.4 off and the worst 1.4; formation energies were 0.5 eV off for Schottky and Frenkel pairs, nearly all in halides, and a like calculation of neutral oxygen vacancies was 0.8 eV off."}, "notes": ["Charges from +1 to −1 were calculated, in a supercell of 48 atoms whose images lie 10.1 Å apart. There, at one mean-value k-point, away from Γ, VASP relaxed eleven defect structures with PBEsol, and then, with r²SCAN+rVV10, the best at each charge that the defect held. A relaxation stops, often at its first step in the second functional, once it is predicted to gain under 4 meV more in the first or 8 meV in the second, and that gain is counted. One that runs out of steps may have up to 50 meV left. The size correction (after Kumagai and Oba) uses a static permittivity of 7.3.", "The remaining notes are on the crystal's structure and ground state.", "The gap in r²SCAN+rVV10 is typically 20 to 30% too narrow, by our tests."], "caution": "Some of these results are doubtful; see the notes after them.", "values": {"host_band_gap_eV": 3.25, "stable_charges": [1, 0], "transition_levels": [{"charges": "+1/0", "above_valence_band_eV": 3.2, "below_conduction_band_eV": 0.05, "kind": "shallow donor"}], "formation_energy_with_fermi_level_at_valence_band_top_eV": {"+1": -2.08, "0": 1.11, "-1": 4.79}, "formation_energy_with_fermi_level_in_mid_gap_eV": -0.46, "growth_for_these_energies": {"favours_the_defect": "most", "chemical_potentials_from_elements_at_0_K_eV": {"Al": -0.1, "Mg": -1.29}, "in_equilibrium_with": ["the phases into which the crystal would decompose, in its place", "elemental Zn", "solid MgSe from the Materials Project", "solid ZnSe from the Materials Project", "solid ZnAl₂Se₄ from the Materials Project"]}}, "structure": {"cell": {"a": 5.857}, "sites": [["Mg", "3c", 0, 0.5, 0.5], ["Zn", "1a", 0, 0, 0], ["Se", "4e", 0.2434, 0.2434, 0.2434]], "relaxed_in": "r²SCAN+rVV10", "starting_structure": "a calculated one from the Alexandria database"}, "ground_state": {"method": "r²SCAN+rVV10", "program": "our DFT code", "energy_above_hull_meV_per_atom": 31, "magnetic_order": "none"}, "notes_on_the_results": {"notes": ["Aligned by the mean electrostatic potential, HSE06's valence-band top lies 0.34 eV below r²SCAN+rVV10's, and its conduction-band bottom 0.13 eV above r²SCAN+rVV10's, whose gap is 2.78 eV with the supercell's settings. Unless it is said below, a deep level stays put while those edges move, so its depth changes by that edge's shift.", "The level (+1/0) is shallow: no deeper state of its electron was found by a search that began in PBEsol, and a hydrogen-like model with a calculated band mass of 0.2 free-electron masses binds it by roughly 0.052 eV. No negative state was found to be stable in the gap (though the crossing (+1/−1) lies only 0.19 eV inside the conduction band).", "At a charge of +1, it has 4 Se at 2.42 Å, where Mg had 4 Se at 2.56 Å.", "At a charge of −1 it or the atoms near it can rearrange, but the best such structure that was found misses being stable by 0.43 eV where it comes nearest: it has 3 Se at 2.50 to 2.54 Å and 2 Mg at 2.85 Å, where Mg had 4 Se at 2.56 Å (of which 1 Se is now 3.64 Å away), and lies 1.3 Å off the site.", "These energies put the crystal 31 meV per atom above its competing phases of other formulas, so it is taken as level with them, which narrows the chemical potentials' range or fixes them.", "With the Fermi level less than 2.08 eV above the valence-band top its energy is below zero, so it would form until it had pushed the Fermi level back.", "Only the nearest neighbours are listed, so longer bonds may be left out. HSE06 often makes so wide a gap too narrow, by a few tenths of an eV or, in the widest, by over 2 eV, so levels may lie further from one edge or both than is given, and one just inside the true gap may be missed. The edges' error also passes into the formation energies of charged states, and of those with a shallow or localised carrier."]}, "run_times": {"this_property": ["Our DFT code, r²SCAN single point, 2 runs (8 atoms): 7 s (54 k-points) and 27 s (256 k-points) on 4 vCPUs.", "Our DFT code, r²SCAN single point with band energies, 3 runs (8 atoms): from 4 s (54 k-points, bands at 2 k-points) to 9 s (54 k-points, bands at 19 k-points) on 4 vCPUs, summing to 21 s.", "Our DFT code, HSE06 single point (8 atoms, 54 k-points): 9 s on 16 vCPUs (AMD EPYC).", "Our DFT code, r²SCAN DFPT Γ-point phonons, permittivity and Born charges with their ground state (8 atoms, 5×5×5 k-mesh, further k-points of its own for the field's response): 71 s on 4 vCPUs (Intel Xeon 6975P-C).", "pydefect, finite-size charge corrections, 16 runs: 2 to 3 s each on 4 vCPUs (AMD EPYC), summing to 37 s.", "Its runs, timed or not, include those on the perfect crystal, and any on an element, but not those behind its hull of competing phases."]}}